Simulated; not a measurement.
{"formula": "NaAc3Co2O9", "space_group": "P321", "property": "band gap", "method": {"name": "HSE06, without phonons or spin–orbit coupling, but for the values that name the coupling", "program": "dft", "known_error": "In our tests on 44 magnetic insulators of 3d metals, HSE06 missed the measured gap, mostly an edge of absorption, by 0.7 eV on average, and was usually too wide."}, "notes": ["Whether the gap is direct is judged in the zone of the magnetic cell, which is twice as large as the crystal's primitive cell and folds its bands.", "That is with the moments along c, and is only an estimate, since a magnet's band edges may be other states in the two methods.", "The remaining notes are on the crystal's structure and ground state.", "r²SCAN+U can choose the wrong magnetic order, or give one to a crystal that really has none.", "With a U, an order of the d orbitals can distort a crystal far more than it really does."], "values": {"band_gap_eV": 2.36, "gap_type": "indirect", "least_direct_gap_eV": 2.48, "band_gap_with_spin_orbit_eV": 2.3, "sizes_of_the_largest_moments_within_atomic_spheres_μB": {"Co": 1.04}}, "structure": {"cell": {"a": 5.551, "c": 6.848}, "sites": [["Na", "1a", 0, 0, 0], ["Co", "2d", "1/3", "2/3", 0.3361], ["Ac", "1b", 0, 0, 0.5], ["Ac", "2d", "1/3", "2/3", 0.8331], ["O", "3f", 0.4941, 0, 0.5], ["O", "6g", 0.1756, 0.8175, 0.1844]], "relaxed_in": "r²SCAN+U (U = 2.3 eV on Co)", "starting_structure": "a calculated one from the Alexandria database"}, "ground_state": {"method": "r²SCAN+U", "program": "dft", "energy_above_hull_meV_per_atom": 13, "band_gap_eV": 1.27, "band_gap_with_spin_orbit_eV": 1.21, "magnetic_order": "antiferromagnetic"}, "notes_on_the_results": {"notes": ["The gap with spin–orbit coupling is HSE06's, less the 0.06 eV that the coupling takes from the gap in r²SCAN+U on this structure.", "The remaining notes are on the crystal's structure and ground state.", "The crystal's structure is within 0.1 Å of space group P-3m1.", "The crystal's relaxation began in space group P-3m1 with 15 atoms in the primitive cell, and didn't keep that symmetry."]}, "run_times": {"this_property": ["HSE06 single point with band energies (30 atoms, 9 k-points, bands at 1 k-point, spin-polarised): 38 s on 32 vCPUs (AMD EPYC)."]}}